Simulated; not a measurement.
{"formula": "MgHfPt4Zn2", "space_group": "P4/mmm", "property": "Bader charges", "method": {"name": "r²SCAN, with Bader's analysis of the density", "program": "our DFT code", "known_error": "In our tests on over 100 crystals, our DFT code's and VASP's mean charges of an element differed by 0.01 e in the median, and by about 0.3 e at most, in perchlorates, where our DFT code's match a calculation with all the electrons."}, "notes": ["Sites are numbered by element in the order of the structure's list, and are given only where an element's atoms differ by 0.05 e or more.", "A Bader charge is not an oxidation state: in a salt it's usually smaller, and in an alloy it also counts how the atoms share the space.", "Our own script averages the atoms' charges, and gives any maximum of the density on a bond between two like atoms of a non-metal or metalloid to those atoms.", "Electrons between the atoms, as in an electride, count as an atom's unless the density has a maximum there.", "The values leave out spin–orbit coupling."], "structure": {"cell": {"a": 4.634, "c": 5.796}, "sites": [["Mg", "1a", 0, 0, 0], ["Hf", "1d", 0.5, 0.5, 0.5], ["Pt", "4i", 0, 0.5, 0.2445], ["Zn", "1b", 0, 0, 0.5], ["Zn", "1c", 0.5, 0.5, 0]], "relaxed_in": "r²SCAN", "starting_structure": "a calculated one from the Open Quantum Materials Database"}, "values": {"mean_charges_e": {"Mg": 1.64, "Hf": 1.92, "Pt": -1.15, "Zn": 0.53}, "charges_of_unlike_sites_e": {"Zn1": 0.58, "Zn2": 0.48}, "mean_basin_volumes_Å3": {"Mg": 5.0, "Hf": 11.7, "Pt": 21.3, "Zn": 11.3}}, "ground_state": {"method": "r²SCAN", "program": "our DFT code", "energy_above_hull_meV_per_atom": 25, "magnetic_order": "none"}, "run_times": {"this_property": ["Our DFT code, r²SCAN single point with Bader charges (8 atoms, 720 k-points): 32 s on 4 vCPUs (AMD EPYC)."]}}